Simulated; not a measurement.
{"material": "amorphous B₆₉C₃₁ at 2.101 g/cm³", "family": "covalent amorphous films", "design": {"base": "B", "second": "C", "second_percent": 31, "third": null, "third_percent": 0, "fourth": null, "fourth_percent": 0, "packing": 77}, "nominal_atomic_percent": {"B": 69.0, "C": 31.0}, "method": "One cell of this glass, which learned potentials quenched from the melt and DFT then relaxed. One cell's values scatter about the glass's. Springs hindered gas molecules from forming while it was hot, and where there is Si they also hinder any O from bonding to C or H. The density is an input. So fast a quench leaves far more dangling bonds than a real film has, and the composition may really crystallise or unmix. VASP then calculated the cells in r²SCAN+rVV10 at one k-point, without spin. A cell counts as relaxed if no force is over 0.15 eV/Å. A learned potential proposes how the ions follow a strain or a field, and directions in which it slides are pinned. That can leave one cell's modulus a fifth too high. The moduli are Voigt's averages, an upper bound. Neighbours are counted within 0.4 Å of the sum of their covalent radii but not across four-membered rings, and their means are over the atoms other than hydrogen. The mean bond length averages each kind of bond's median, and leaves out bonds to hydrogen. The formation energy is from the elements' crystals and molecules, whose runs had their own cutoff and k-meshes, with no correction. The electrons' responses are plain r²SCAN's. The spectrum is of independent electrons on a finer mesh, with the empty bands raised by HSE06's shift. The index is at 633 nm, from ε∞ in a finite field, with that spectrum's dispersion. A defect's absorption can pull a cell's index below √ε∞.", "check_against_measurements": {"summary": "Against measurements on deposited films, at their measured densities, this method's mean error, and its root-mean-square error in a change, were: Young's modulus 15% high and 31% (9 cases, and 4 with no value); index 31% high and 76% (10 cases, and 7 with no value); dielectric constant κ 4% low and 23% (13 cases, and 1 with no value). Over amorphous materials of all sorts, they were 1% high and 2% for 50 bond lengths, and 1% high and 13% for 53 coordination numbers. The index did no better than predicting no change. No formation energy or thermal conductivity was compared.", "properties": {"Young's modulus": {"bar": "missed, with an error in a change of 31%, against a bar of 22% and 143% for predicting no change", "least_change_taken_as_resolved": "37%"}, "dielectric constant κ": {"bar": "missed, with an error in a change of 23%, against a bar of 15% and 40% for predicting no change", "least_change_taken_as_resolved": "27%"}, "mean bond length": {"bar": "missed, with an error in a change of 2.7% among films, against a bar of 2% and 22% for predicting no change", "least_change_taken_as_resolved": "4%"}, "mean coordination number": {"bar": "missed, with an error in a change of 13% (15% among films), against a bar of 10% and 69% for predicting no change", "least_change_taken_as_resolved": "17%"}}, "failed": {"refractive index": "an error in a change of 76%, against a bar of 3.5% and 18% for predicting no change"}}, "doubts": ["Its gap in r²SCAN is under 0.25 eV on the spectrum's finer mesh, and defect levels often inflate such a cell's ε∞, which here is 15.9."], "atoms_in_the_cell": {"B": 70, "C": 31}, "density_g_per_cm3": 2.101, "youngs_modulus_gpa": 261.71, "mean_coordination": 4.495, "mean_bond_length_angstrom": 1.694, "formation_energy_ev_per_atom": 0.319, "pressure_gpa": -5.339, "bulk_modulus_gpa": 154.073, "shear_modulus_gpa": 107.532, "electronic_dielectric_constant": 15.892, "hse06_gap_between_levels_at_gamma_ev": 0.678, "failures": [], "structure_from_the_learned_potential": {"cubic_cell_side_angstrom": 9.627, "positions_angstrom": {"B": [[5.383, 2.511, 7.802], [0.966, 0.787, 5.98], [6.847, 9.552, 7.666], [6.074, 5.339, 0.634], [8.268, 2.694, 1.015], [2.481, 7.067, 1.135], [7.079, 5.499, 2.35], [2.777, 0.097, 4.064], [5.258, 5.507, 8.813], [7.85, 5.476, 0.569], [8.696, 4.136, 9.602], [6.743, 9.603, 9.37], [5.016, 5.737, 7.144], [4.139, 2.474, 0.697], [5.152, 5.5, 5.338], [5.347, 0.713, 8.328], [7.942, 1.356, 1.95], [4.9, 8.271, 5.751], [8.701, 1.775, 4.662], [1.613, 7.977, 5.447], [2.706, 1.632, 0.343], [7.023, 0.325, 3.4], [4.55, 4.317, 2.916], [4.623, 1.359, 6.273], [4.824, 7.488, 7.294], [1.532, 4.553, 0.026], [7.623, 2.995, 2.66], [6.814, 6.711, 9.367], [1.738, 4.221, 3.704], [1.74, 5.443, 5.841], [6.208, 1.296, 6.787], [6.682, 0.13, 1.458], [6.512, 7.789, 5.155], [0.267, 6.158, 4.682], [5.216, 5.812, 2.124], [0.298, 2.743, 7.768], [1.198, 3.08, 5.576], [3.823, 7.476, 0.057], [7.966, 1.015, 6.758], [8.811, 4.19, 5.807], [5.145, 7.245, 3.126], [7.723, 2.616, 9.045], [3.2, 1.552, 2.068], [8.717, 8.843, 4.753], [9.476, 8.127, 0.494], [2.376, 7.316, 7.565], [6.601, 5.437, 6.385], [2.492, 3.341, 0.713], [6.422, 6.695, 7.695], [8.871, 6.867, 6.087], [2.832, 2.058, 7.424], [5.261, 6.817, 0.567], [0.016, 1.214, 1.024], [0.569, 5.388, 7.731], [4.53, 8.756, 2.601], [6.709, 1.612, 0.484], [9.025, 4.261, 3.772], [2.266, 3.118, 2.473], [6.37, 8.194, 6.848], [0.14, 6.271, 2.26], [3.996, 7.238, 1.785], [4.042, 6.745, 5.905], [6.509, 4.121, 4.696], [1.517, 1.96, 1.467], [6.768, 8.164, 0.803], [8.282, 0.577, 8.631], [3.807, 9.606, 5.745], [7.116, 2.761, 7.094], [3.83, 3.686, 5.539], [6.381, 8.519, 2.618]], "C": [[7.45, 4.358, 3.38], [3.003, 1.025, 8.624], [2.312, 4.114, 5.215], [1.641, 6.142, 0.155], [8.262, 6.373, 1.876], [7.642, 1.678, 3.508], [0.342, 4.096, 8.629], [1.419, 6.467, 8.384], [2.186, 9.467, 5.395], [3.616, 0.273, 2.918], [5.124, 7.029, 4.682], [7.292, 8.614, 4.038], [5.383, 2.167, 9.363], [1.378, 2.07, 6.81], [3.793, 3.235, 2.004], [8.115, 7.253, 0.668], [7.343, 6.912, 6.343], [9.455, 3.127, 4.81], [0.087, 7.688, 5.048], [0.089, 5.445, 6.181], [3.669, 8.128, 8.256], [4.925, 4.138, 4.465], [9.321, 0.025, 0.086], [9.054, 0.543, 5.57], [8.501, 2.05, 7.838], [0.971, 7.207, 1.261], [3.874, 9.616, 8.271], [4.09, 2.778, 6.852], [7.306, 4.038, 6.15], [0.55, 5.289, 3.406], [2.475, 6.815, 6.013]]}}, "structure_relaxed_by_dft": {"cubic_cell_side_angstrom": 9.627, "positions_angstrom": {"B": [[5.403, 2.578, 7.847], [0.941, 0.779, 5.985], [6.844, 9.572, 7.656], [6.054, 5.322, 0.63], [8.235, 2.722, 1.024], [2.485, 7.03, 1.151], [7.076, 5.469, 2.331], [2.745, 0.066, 4.091], [5.118, 5.43, 8.868], [7.831, 5.425, 0.551], [8.765, 4.135, 9.606], [6.646, 9.546, 9.347], [5.01, 5.76, 7.164], [4.138, 2.454, 0.677], [5.093, 5.518, 5.36], [5.306, 0.683, 8.329], [8.102, 1.198, 1.904], [4.866, 8.28, 5.722], [8.703, 1.784, 4.648], [1.587, 7.979, 5.429], [2.685, 1.628, 0.406], [7.006, 0.317, 3.291], [4.584, 4.339, 2.915], [4.599, 1.381, 6.274], [4.837, 7.523, 7.292], [1.615, 4.581, 0.011], [7.639, 2.965, 2.608], [6.833, 6.696, 9.345], [1.759, 4.256, 3.755], [1.754, 5.447, 5.851], [6.215, 1.327, 6.755], [6.808, 0.097, 1.44], [6.517, 7.785, 5.106], [0.288, 6.183, 4.661], [5.211, 5.808, 2.132], [0.345, 2.757, 7.767], [1.215, 3.066, 5.594], [3.808, 7.312, 0.001], [7.957, 1.066, 6.723], [8.808, 4.186, 5.822], [5.148, 7.209, 3.13], [7.863, 2.54, 9.068], [3.234, 1.586, 2.152], [8.71, 8.852, 4.752], [9.461, 8.107, 0.498], [2.336, 7.34, 7.54], [6.624, 5.472, 6.444], [2.523, 3.386, 0.773], [6.414, 6.747, 7.708], [8.899, 6.863, 6.097], [2.83, 2.041, 7.439], [5.299, 6.845, 0.593], [0.061, 1.243, 1.073], [0.537, 5.43, 7.71], [4.466, 8.7, 2.613], [6.759, 1.605, 0.388], [9.023, 4.247, 3.77], [2.31, 3.165, 2.536], [6.395, 8.213, 6.834], [0.123, 6.215, 2.22], [3.993, 7.222, 1.773], [4.018, 6.78, 5.939], [6.524, 4.066, 4.664], [1.536, 1.996, 1.536], [6.714, 8.129, 0.781], [8.193, 0.62, 8.717], [3.825, 0.013, 5.667], [7.097, 2.764, 7.022], [3.847, 3.684, 5.588], [6.356, 8.508, 2.594]], "C": [[7.462, 4.32, 3.372], [3.001, 1.047, 8.689], [2.331, 4.106, 5.257], [1.605, 6.205, 0.096], [8.249, 6.348, 1.862], [7.721, 1.632, 3.441], [0.42, 4.107, 8.619], [1.315, 6.568, 8.328], [2.118, 9.469, 5.394], [3.623, 0.287, 2.983], [5.085, 7.016, 4.693], [7.278, 8.615, 4.037], [5.391, 2.171, 9.357], [1.397, 2.041, 6.816], [3.823, 3.232, 2.029], [8.106, 7.242, 0.657], [7.362, 6.94, 6.357], [9.447, 3.118, 4.858], [0.064, 7.695, 5.029], [0.074, 5.448, 6.143], [3.658, 8.107, 8.238], [4.95, 4.152, 4.485], [9.284, 0.056, 0.161], [9.037, 0.546, 5.571], [8.533, 2.106, 7.804], [0.948, 7.122, 1.24], [3.879, 9.616, 8.32], [4.101, 2.788, 6.905], [7.288, 4.086, 6.136], [0.527, 5.279, 3.406], [2.457, 6.833, 5.959]]}}, "run_times": ["melt and quenches on learned NEPs in LAMMPS, and an anneal on PET-MAD-S 1.6, 6 runs (99 to 101 atoms): 3,018 to 6,655 s each on 4 vCPUs (AMD EPYC, Intel Xeon).", "r²SCAN+rVV10 relaxation in VASP, 6 runs (99 to 101 atoms): 342 to 1,687 s each on 16 vCPUs (AMD EPYC, Intel Xeon).", "r²SCAN response to a field in VASP, 3 runs (99 to 101 atoms): 499 to 1,599 s each on 16 vCPUs (AMD EPYC, Intel Xeon).", "r²SCAN+rVV10 force constants in VASP, 3 runs (99 to 101 atoms): 418 to 676 s each on 16 vCPUs (AMD EPYC, Intel Xeon).", "r²SCAN+rVV10 elastic constants in VASP, 5 runs (99 to 101 atoms): 614 to 790 s each on 16 vCPUs (AMD EPYC, Intel Xeon).", "HSE06 levels in VASP, 4 runs (99 to 101 atoms): 33 to 53 s each on 16 vCPUs (AMD EPYC, Intel Xeon).", "r²SCAN optical spectrum in VASP, 4 runs (99 to 101 atoms): 127 to 241 s each on 16 vCPUs (AMD EPYC, Intel Xeon).", "r²SCAN response to a field in VASP, with no result: 46 s on 16 vCPUs (AMD EPYC).", "r²SCAN+rVV10 elastic constants in VASP, with no result: 403 s on 16 vCPUs (AMD EPYC)."]}